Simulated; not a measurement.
{"formula": "SrMgSnSe4", "space_group": "Fdd2", "property": "relaxed structure and ground state", "method": {"name": "LAK", "program": "VASP 6.6.1", "in_general": "The crystal is relaxed with density functional theory in VASP, a plane-wave PAW code, using LAK, a meta-GGA functional, with spin. DFT starts from a learned potential's guess (PET-MAD or PET-OMat) where that lies near the starting structure, and from the starting structure too where the guess goes far. A few collinear magnetic orders are tried wherever a moment survives, and the relaxation keeps the starting symmetry unless such an order lowers it. All this is at 0 K, for perfectly ordered crystals, without zero-point energy, spin–orbit coupling, a Hubbard U or long-range dispersion forces. VASP gives the energies, forces and stresses, and our own optimiser moves the atoms and the cell, with the stress corrected for the finite cutoff."}, "values": {"volume_Å3_per_atom": 30.27, "density_g_per_cm3": 4.28, "formation_energy_eV_per_atom": -1.226, "band_gap_eV": 2.55, "least_direct_gap_eV": 2.59, "magnetic_order": "none"}, "structure": {"cell": {"a": 22.292, "b": 22.332, "c": 13.621}, "sites": [["Sr", "8a", 0, 0, 0], ["Sr", "8a", 0, 0, 0.4974], ["Sr", "16b", 0.0015, 0.2475, 0.9984], ["Mg", "16b", 0.0729, 0.3745, 0.2842], ["Mg", "16b", 0.1118, 0.3761, 0.7503], ["Sn", "16b", 0.0699, 0.1251, 0.2081], ["Sn", "16b", 0.1139, 0.1247, 0.7474], ["Se", "16b", 0.0303, 0.1234, 0.8741], ["Se", "16b", 0.0314, 0.3758, 0.618], ["Se", "16b", 0.0403, 0.3743, 0.1038], ["Se", "16b", 0.0421, 0.1266, 0.3894], ["Se", "16b", 0.1238, 0.2129, 0.6275], ["Se", "16b", 0.1242, 0.0382, 0.6245], ["Se", "16b", 0.1243, 0.0365, 0.1279], ["Se", "16b", 0.1242, 0.2127, 0.1252]], "relaxed_in": "LAK", "starting_structure": "a measured one from the Crystallography Open Database", "before_relaxation": {"space_group": "Fdd2", "cell": {"a": 21.76, "b": 21.858, "c": 13.406}, "sites": [["Sr", "8a", 0, 0, 0], ["Sr", "8a", 0, 0, 0.4958], ["Sr", "16b", 0.002, 0.2473, 0.9963], ["Mg", "16b", 0.0738, 0.3746, 0.2809], ["Mg", "16b", 0.1118, 0.3765, 0.7493], ["Sn", "16b", 0.0693, 0.1251, 0.2063], ["Sn", "16b", 0.1148, 0.1246, 0.7467], ["Se", "16b", 0.0317, 0.1232, 0.875], ["Se", "16b", 0.0323, 0.3758, 0.614], ["Se", "16b", 0.0377, 0.3743, 0.1014], ["Se", "16b", 0.0395, 0.1267, 0.3861], ["Se", "16b", 0.1225, 0.2146, 0.6289], ["Se", "16b", 0.1234, 0.037, 0.6249], ["Se", "16b", 0.1241, 0.0352, 0.1288], ["Se", "16b", 0.1236, 0.2144, 0.1262]]}}, "measured": ["Measured at an unlisted temperature: a = 21.760 Å, b = 21.858 Å and c = 13.406 Å (Assoud et al., Chemistry of Materials, 2004; COD 4000405). The relaxed volume is 6.3% larger. In the measured cell, the relaxed fractional coordinates put every atom within 0.07 Å of its measured place."], "notes_on_the_results": {"notes": ["Relaxed SrMgSnSe₄: space group Fdd2, 56 atoms in the primitive cell, 30.27 Å³ per atom, 4.28 g/cm³", "Neighbours: Sr1, Sr2 and Sr3 have 8 Se at 3.28 to 3.42 Å. Mg1 and Mg2 have 4 Se at 2.54 to 2.62 Å [MgSe₄, with angles of 97 to 126°]. Sn1 and Sn2 have 4 Se at 2.54 to 2.58 Å [SnSe₄, with angles of 99 to 123°]. Se1, Se2, Se3, Se4, Se5, Se6, Se7 and Se8 have 1 Sn at 2.54 to 2.58 Å, 1 Mg at 2.54 to 2.62 Å and 2 Sr at 3.28 to 3.42 Å. The shortest Mg–Sn distance is 3.37 Å.", "Formation energy: −1.226 eV per atom, from fcc Sr (space group Fm-3m), hcp Mg (space group P6_3/mmc), grey Sn (space group Fd-3m) and trigonal Se (space group P3_121).", "Magnetism: no moments survive from a start with parallel spins.", "Band gap (LAK): 2.55 eV, indirect, from a point near k = (0.73, 0, 0) to Γ. At their nearest, the two edges' k-points lie 0.20 Å⁻¹ apart. The least direct gap is 2.59 eV, at Γ. Here k is in the reciprocal axes of the conventional cell."]}, "run_times": {"this_calculation": ["The learned potential PET-MAD, first guess at the structure, which DFT may not use (56 atoms): 12 s on 4 vCPUs (Intel Xeon).", "VASP, LAK single point, 2 runs (56 atoms): 26 min (16 k-points) and 30 min (4 k-points, spin-polarised, light settings) on 16 vCPUs.", "The learned potential PET-OMat, finite-difference Hessian to precondition DFT's relaxation (56 atoms): 14 s on 4 vCPUs (Intel Xeon).", "VASP, LAK relaxation (56 atoms, 4 k-points, 4 steps): 68 min on 16 vCPUs (AMD EPYC).", "VASP, LAK single point with band energies (56 atoms, 9 k-points, bands at 41 k-points): 2.2 h on 16 vCPUs (AMD EPYC).", "Together these used 68 vCPU-hours."]}}